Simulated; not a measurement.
{"formula": "CuAlTeO6", "space_group": "P4_2nm", "property": "surface energy and band edges", "of": {"face": "(1 1 0)", "termination": "3 O, with Cu2Al2Te2O6 at 1.24 Å beneath it as cut"}, "method": {"name": "r²SCAN on a slab", "program": "dft", "known_error": "Magnets with a gap are untested, and on ten faces of other crystals ionisation energies were on average 0.8 eV too low in r²SCAN and 0.4 eV off in HSE06, and up to 1.7 and 1.1 too low."}, "notes": ["The slab was started in the crystal's magnetic order, and no other was tried at the face.", "The band edges are the crystal's own, and leave out the face's states in the gap.", "The moments are sizes, for each element's outermost atoms, however deep those lie. Each is within a sphere whose radius is about 0.4 of its atom's shortest bond, so a change in that bond at the face changes the value by that alone.", "The cut breaks 3.6 Al–O (1.91 Å), 3.6 Cu–O (1.97 Å) and 3.6 Te–O (1.93 Å) bonds per nm², for the two new faces together.", "The slab's atoms weren't shaken in DFT, so any distortion that orders the orbitals at the face may have been missed. In our tests with a U on six faces whose ions have a choice of orbitals, shaking lowered two surface energies, by 12 and 23%.", "The slab is bare and stoichiometric. A learned potential (PET-OMat) chose its cut and starting positions, from which r²SCAN relaxed it, with its middle held. A reconstruction may have been missed.", "The values leave out spin–orbit coupling.", "The remaining notes are on the crystal's structure and ground state.", "r²SCAN can choose the wrong magnetic order, or give one to a crystal that really has none."], "caution": "The crystal's structure or ground state is in some doubt; see the notes after the results.", "values": {"surface_energy_J_per_m2": 1.15, "ionisation_energy_eV": 7.7, "electron_affinity_eV": 6.77, "gap_at_face_eV": 0.35, "filled_surface_states_above_valence_top_eV": 0.24, "empty_surface_states_below_conduction_bottom_eV": 0.35, "tensile_surface_stress_averaged_over_directions_N_per_m": 1.9, "outer_atoms_move_out_from_slab_middle_A": {"O": 0.07}, "moment_within_spheres_of_topmost_atoms_μB": {"Cu": {"least": 0.67, "greatest": 0.98}}, "their_moment_within_spheres_in_the_crystal_μB": {"Cu": 1.05}}, "structure": {"cell": {"a": 4.494, "c": 8.86}, "sites": [["Cu", "2a", 0, 0, 0], ["Al", "2a", 0, 0, 0.33], ["Te", "2a", 0, 0, 0.6658], ["O", "4c", 0.1901, 0.1901, 0.4972], ["O", "4c", 0.1957, 0.1957, 0.1713], ["O", "4c", 0.1988, 0.1988, 0.8285]], "relaxed_in": "r²SCAN", "starting_structure": "a calculated one from the Alexandria database", "slab": {"atoms": 216, "thickness_A": 19.1, "surface_cell": {"a": 8.86, "b": 12.71, "gamma": 90.0}}}, "ground_state": {"method": "r²SCAN", "program": "dft", "energy_above_hull_meV_per_atom": 21, "magnetic_order": "antiferromagnetic"}, "notes_on_the_results": {"notes": ["A calculation of the band edges in HSE06 failed, since the slab's spins changed in one of its runs.", "The remaining notes are on the crystal's structure and ground state.", "Without a U, the gap in r²SCAN of a compound with moments on an open d shell can be several times too narrow."]}, "run_times": {"this_property": ["The learned potential PET-OMat, first guess at the structure, which DFT may not use (36 atoms): 10 s on 4 vCPUs (AMD EPYC).", "The learned potential PET-OMat, screening and relaxations of candidate slabs, 5 runs: from 10 s (at most 96 atoms) to 7.0 min (at most 200 atoms, 8 faces) on 16 vCPUs, summing to 14 min.", "r²SCAN relaxation in a fixed cell, 8 runs (spin-polarised, cell with vacuum): from 2.0 min (72 atoms, 15 k-points, 6 steps) to 9.7 min (216 atoms, 6 k-points, 6 steps) on 16 vCPUs (AMD EPYC), summing to 36 min.", "r²SCAN single point, 16 runs (spin-polarised): from 49 s (36 atoms, 132 k-points) to 9.4 min (216 atoms, 12 k-points, cell with vacuum) on 16 vCPUs, summing to 50 min.", "r²SCAN single point with band energies, 6 runs (spin-polarised): from 11 s (36 atoms, 24 k-points, bands at 1 k-point) to 19 min (216 atoms, 12 k-points, bands at 17 k-points, cell with vacuum) on 16 vCPUs, summing to 47 min.", "HSE06 single point with band energies (36 atoms, 24 k-points, bands at 5 k-points, spin-polarised): 90 s on 16 vCPUs (AMD EPYC).", "HSE06 single point, 4 runs (spin-polarised, cell with vacuum): from 7.4 min (108 atoms, 4 k-points) to 18 min (144 atoms, 4 k-points) on 16 vCPUs (AMD EPYC), summing to 44 min.", "Together these used 51 vCPU-hours.", "These runs were for 4 cuts of its faces together."]}}